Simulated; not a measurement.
{"formula": "WAl4", "space_group": "Cm", "property": "phonon spectrum", "method": {"name": "harmonic phonons by finite displacements in r²SCAN", "program": "The DFT code for the forces and phonopy 4.13 for the interpolation, with our own scripts for the force constants and sums", "known_error": "In our tests on crystals that r²SCAN makes metals without moments, the entropy at 298 K was typically 2% from the measured one and at worst 13% too low (13 crystals), the highest optical frequency at Γ, without any longitudinal shift, typically 4% and at worst 14% (14), and the zone's boundary wasn't tested."}, "notes": ["The force constants are from frozen waves at 6 distinct wavevectors, on a superlattice that is at least 10 Å across.", "The electrons are smeared by 0.15 eV, which weakens any anomaly that comes from the Fermi surface.", "The sums over the modes are given whether or not the crystal survives to each temperature, and leave out anharmonicity, thermal expansion and the electrons' part.", "The k-points can move a metal's low modes far: in our tests a denser mesh raised one by half in one metal, and made a large imaginary one real in another.", "An instability that the Fermi surface causes between the calculated wavevectors could be missed, as could a weak one to a uniform strain.", "The Debye temperature is that of a Debye spectrum with the same mean frequency, and can lie far from the usual one, which rests on the sound waves.", "The dispersion's lines are in the reciprocal axes of the conventional cell, and run from Γ up to the wave that doubles the primitive cell. A point with * is interpolated, which is least sure for the lowest branches, and can make a real mode imaginary.", "Wavevectors q are in the reciprocal axes of the conventional cell. After ≡ comes the shortest equivalent one.", "The values leave out spin–orbit coupling."], "structure": {"cell": {"a": 5.242, "b": 17.69, "c": 5.201, "beta": 99.76}, "sites": [["W", "2a", 0, 0, 0], ["W", "4b", 0.1609, 0.3634, 0.6635], ["Al", "2a", 0.4861, 0, 0.8404], ["Al", "2a", 0.8431, 0, 0.4791], ["Al", "4b", 0.1749, 0.1181, 0.7761], ["Al", "4b", 0.2984, 0.234, 0.4131], ["Al", "4b", 0.3167, 0.3753, 0.1874], ["Al", "4b", 0.336, 0.0769, 0.3028], ["Al", "4b", 0.4674, 0.2497, 0.9214]], "relaxed_in": "r²SCAN", "starting_structure": "a calculated one from the Materials Project"}, "values": {"has_imaginary_modes": false, "highest_frequency_cm-1": 443, "optical_frequencies_at_gamma_cm-1": [80, 88, 100, 114, 129, 132, 138, 143, 154, 160, 170, 171, 183, 198, 201, 213, 225, 235, 243, 250, 256, 256, 263, 277, 287, 298, 300, 303, 306, 322, 332, 335, 343, 344, 353, 372, 375, 378, 382, 419, 429, 440], "frequencies_at_zone_boundary_cm-1": {"q = (1, 0, 0) ≡ (0, 1, 0)": [54, 54, 63, 76, 91, 102, 109, 114, 115, 134, 144, 157, 159, 166, 180, 180, 195, 204, 216, 227, 233, 236, 248, 252, 258, 262, 272, 283, 289, 299, 313, 322, 325, 329, 334, 346, 348, 349, 371, 371, 380, 381, 419, 427, 443], "q = (1/2, 1/2, 0)": [77, 98, 100, 105, 109, 119, 128, 144, 147, 157, 159, 161, 165, 177, 189, 194, 201, 209, 223, 230, 235, 243, 250, 259, 262, 276, 284, 293, 296, 303, 303, 320, 323, 326, 327, 338, 341, 352, 356, 368, 372, 377, 378, 416, 438], "q = (1, 0, 1/2) ≡ (0, 1, 1/2)": [85, 100, 107, 110, 110, 120, 124, 137, 139, 146, 157, 158, 161, 166, 187, 191, 197, 208, 214, 223, 237, 238, 245, 247, 256, 262, 276, 277, 286, 287, 306, 307, 321, 322, 332, 344, 357, 360, 364, 373, 384, 386, 415, 425, 440], "q = (0, 0, 1/2)": [86, 90, 101, 110, 116, 118, 131, 131, 147, 148, 150, 162, 165, 169, 180, 198, 200, 202, 212, 229, 231, 233, 242, 244, 254, 262, 279, 280, 289, 292, 306, 307, 314, 331, 333, 350, 352, 357, 366, 373, 379, 384, 419, 427, 437], "q = (1/2, 1/2, 1/2)": [102, 114, 122, 127, 137, 144, 147, 153, 156, 166, 168, 170, 179, 190, 192, 194, 204, 217, 219, 226, 229, 232, 237, 242, 255, 262, 274, 277, 290, 293, 317, 319, 322, 328, 331, 339, 341, 357, 362, 364, 372, 377, 383, 421, 438]}, "dispersion_cm-1": {"(ζ, 0, 0)": {"ζ = 0": [0, 0, 0, 80, 88, 100, 114, 129, 132, 138, 143, 154, 160, 170, 171, 183, 198, 201, 213, 225, 235, 243, 250, 256, 256, 263, 277, 287, 298, 300, 303, 306, 322, 332, 335, 343, 344, 353, 372, 375, 378, 382, 419, 429, 440], "ζ = 1/2*": [76, 97, 99, 107, 110, 121, 126, 140, 152, 156, 160, 160, 165, 177, 189, 194, 201, 209, 222, 230, 235, 246, 250, 256, 262, 274, 287, 291, 297, 299, 308, 320, 322, 323, 330, 339, 340, 354, 354, 370, 370, 377, 379, 416, 438], "ζ = 1": [54, 54, 63, 76, 91, 102, 109, 114, 115, 134, 144, 157, 159, 166, 180, 180, 195, 204, 216, 227, 233, 236, 248, 252, 258, 262, 272, 283, 289, 299, 313, 322, 325, 329, 334, 346, 348, 349, 371, 371, 380, 381, 419, 427, 443]}, "(0, ζ, 0)": {"ζ = 0": [0, 0, 0, 80, 88, 100, 114, 129, 132, 138, 143, 154, 160, 170, 171, 183, 198, 201, 213, 225, 235, 243, 250, 256, 256, 263, 277, 287, 298, 300, 303, 306, 322, 332, 335, 343, 344, 353, 372, 375, 378, 382, 419, 429, 440], "ζ = 1/2*": [27, 36, 58, 76, 85, 98, 112, 116, 128, 137, 147, 154, 164, 166, 172, 184, 197, 205, 211, 228, 235, 240, 250, 250, 257, 263, 274, 285, 295, 296, 309, 316, 323, 332, 334, 344, 344, 353, 371, 373, 379, 382, 419, 428, 442], "ζ = 1": [54, 54, 63, 76, 91, 102, 109, 114, 115, 134, 144, 157, 159, 166, 180, 180, 195, 204, 216, 227, 233, 236, 248, 252, 258, 262, 272, 283, 289, 299, 313, 322, 325, 329, 334, 346, 348, 349, 371, 371, 380, 381, 419, 427, 443]}, "(0, 0, ζ)": {"ζ = 0": [0, 0, 0, 80, 88, 100, 114, 129, 132, 138, 143, 154, 160, 170, 171, 183, 198, 201, 213, 225, 235, 243, 250, 256, 256, 263, 277, 287, 298, 300, 303, 306, 322, 332, 335, 343, 344, 353, 372, 375, 378, 382, 419, 429, 440], "ζ = 1/4*": [55, 56, 94, 97, 108, 108, 124, 126, 134, 140, 145, 159, 161, 174, 180, 186, 201, 202, 213, 221, 229, 236, 247, 248, 253, 268, 280, 286, 291, 296, 300, 307, 326, 327, 336, 346, 349, 356, 371, 376, 377, 379, 418, 428, 439], "ζ = 1/2": [86, 90, 101, 110, 116, 118, 131, 131, 147, 148, 150, 162, 165, 169, 180, 198, 200, 202, 212, 229, 231, 233, 242, 244, 254, 262, 279, 280, 289, 292, 306, 307, 314, 331, 333, 350, 352, 357, 366, 373, 379, 384, 419, 427, 437]}}, "density_of_states": {"bin_width_cm-1": 25, "percent_of_modes": [0, 0, 1, 4, 7, 9, 8, 6, 7, 9, 7, 7, 7, 8, 9, 5, 3, 3]}, "mean_frequency_cm-1": 246, "mean_frequency_by_element_cm-1": {"W": 148, "Al": 271}, "debye_temperature_of_the_mean_frequency_K": 473, "widest_gap_cm-1": 8, "branch_groups": [{"branches": 44, "range_cm-1": [0, 429], "kinetic_energy_percent": {"Al": 80, "W": 20}}, {"branches": 1, "range_cm-1": [437, 443], "kinetic_energy_percent": {"Al": 97}}], "zero_point_energy_meV_per_atom": 45.8, "vibrational_free_energy_meV_per_atom": {"50 K": 46, "100 K": 44, "200 K": 32, "298 K": 11, "600 K": -94, "1000 K": -291}, "vibrational_entropy_J_per_K_mol_atoms": {"50 K": 1.3, "100 K": 5.9, "200 K": 16.4, "298 K": 24.6, "600 K": 40.9, "1000 K": 53.4}, "isochoric_heat_capacity_J_per_K_mol_atoms": {"50 K": 3.4, "100 K": 10.7, "200 K": 19.0, "298 K": 21.9, "600 K": 24.1, "1000 K": 24.6}, "isochoric_specific_heat_at_298_K_J_per_g_K": 0.376, "mean_on_site_force_constant_N_per_m": {"W": 276, "Al": 130}, "rms_displacement_along_one_axis_at_298_K_Å": {"W": 0.054, "Al": 0.083}, "rms_displacement_along_one_axis_at_0_K_Å": {"W": 0.027, "Al": 0.052}, "rms_displacement_by_axis_at_298_K_Å": {"W": {"a": 0.052, "b": 0.057, "c": 0.054}, "Al": {"a": 0.082, "b": 0.081, "c": 0.087}}}, "ground_state": {"method": "r²SCAN", "program": "dft", "energy_above_hull_meV_per_atom": 34, "magnetic_order": "none"}, "notes_on_the_results": {"notes": ["The zone's boundary is listed only where a wave doubles the cell. The softest mode there has 61% of its kinetic energy on W and 39% on Al. Al moves furthest."]}, "run_times": {"this_property": ["r²SCAN single point, 215 runs: from 11 s (15 atoms, 256 k-points) to 1.7 min (30 atoms, 128 k-points) on 16 vCPUs, summing to 2.1 h.", "phonopy, phonon spectrum and thermal properties from given force constants (15 atoms): 2 s on 4 vCPUs (Intel Xeon).", "phonopy, phonon density of states from given force constants (15 atoms): 2 s on 4 vCPUs (Intel Xeon).", "phonopy, phonon dispersion from given force constants (15 atoms): 1 s on 4 vCPUs (Intel Xeon).", "Together these used 33 vCPU-hours."]}}